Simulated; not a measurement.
{"material": "amorphous Si₇₂Y₂₁Al₇ oxynitride with 72% N", "nominal_atomic_percent": {"Al": 2.96, "N": 41.59, "O": 16.17, "Si": 30.41, "Y": 8.87}, "how_its_cells_were_made": "The learned potential PET-MAD-S 1.6 cooled 6 melts of about 101 atoms (starting temperature 3700 to 4200 K) at 81 to 92 K/ps, with its pressure corrected to DFT's, to 45% of their starting temperature, and then to 300 K in a few ps. VASP, in r²SCAN+rVV10 without spin, then relaxed each glass's atoms and volume at 0 K. Springs kept the hot anions from pairing. So fast a quench leaves more disorder than a real glass has, and the composition may really crystallise or unmix.", "cell": "Number 1 of 6. One cell's values scatter about the glass's.", "atoms_in_the_cell": {"Al": 3, "N": 42, "O": 17, "Si": 31, "Y": 9}, "structure": {"method": "A learned potential's quench, last relaxed in r²SCAN+rVV10 by our DFT code.", "cubic_cell_side_angstrom": 10.669, "positions_angstrom": {"Al": [[9.61, 5.89, 4.37], [10.22, 7.02, 2.02], [0.05, 10.36, 1.34]], "N": [[4.46, 6.73, 0.4], [1.9, 7.02, 10.44], [2.24, 2.83, 8.97], [0.09, 5.38, 2.83], [3.16, 9.24, 1.05], [3.63, 6.5, 8.08], [4.63, 0.67, 2.61], [1.7, 0.79, 2.26], [1.24, 1.2, 5.0], [8.13, 4.54, 3.52], [1.05, 9.14, 4.87], [7.16, 4.17, 8.1], [5.06, 2.87, 9.29], [4.03, 2.12, 5.42], [6.29, 9.1, 7.76], [7.01, 5.64, 1.0], [9.36, 7.59, 3.69], [9.05, 3.66, 1.05], [8.49, 9.73, 9.17], [10.24, 2.69, 3.34], [6.43, 10.03, 0.42], [3.59, 9.12, 6.44], [5.66, 10.41, 5.44], [0.77, 10.26, 10.39], [7.55, 1.75, 9.83], [3.68, 9.39, 3.78], [7.08, 10.03, 3.1], [9.94, 10.59, 3.35], [2.58, 3.12, 3.47], [5.9, 7.8, 2.47], [9.76, 6.58, 0.21], [0.72, 7.06, 8.29], [4.04, 0.74, 7.82], [8.91, 0.68, 1.05], [1.1, 3.25, 1.06], [2.93, 9.08, 9.03], [6.46, 1.71, 7.07], [7.8, 1.7, 4.0], [5.0, 5.3, 3.07], [7.12, 7.2, 9.48], [1.42, 10.55, 7.38], [5.44, 7.32, 5.85]], "O": [[6.54, 3.05, 1.79], [8.84, 3.28, 5.9], [8.2, 8.2, 1.17], [2.79, 7.07, 5.3], [9.62, 5.16, 7.76], [1.59, 3.69, 5.76], [0.72, 4.74, 9.55], [0.33, 8.69, 2.11], [2.49, 6.94, 2.45], [3.87, 4.96, 6.01], [8.18, 5.74, 5.81], [3.42, 0.74, 10.27], [9.01, 7.82, 7.46], [3.79, 2.82, 1.25], [10.24, 2.33, 9.73], [0.1, 6.25, 5.72], [9.8, 10.41, 6.32]], "Si": [[2.97, 10.12, 7.61], [2.4, 10.06, 10.4], [7.7, 8.41, 8.39], [8.05, 6.84, 0.2], [5.33, 8.93, 6.38], [0.7, 10.55, 5.91], [7.83, 0.03, 10.33], [6.87, 8.96, 1.79], [10.11, 6.6, 7.16], [2.41, 7.43, 8.84], [5.32, 10.24, 3.74], [4.05, 6.52, 6.35], [5.43, 6.32, 1.76], [8.96, 2.27, 0.07], [2.42, 2.47, 5.06], [10.44, 8.89, 3.72], [0.44, 6.3, 9.93], [2.73, 8.7, 4.99], [8.33, 4.52, 6.92], [4.98, 1.19, 6.43], [6.59, 2.6, 8.48], [3.64, 1.92, 9.02], [7.64, 4.25, 1.86], [3.21, 10.34, 2.44], [10.49, 3.87, 2.07], [8.74, 3.08, 4.23], [0.97, 3.17, 10.02], [8.32, 0.53, 2.87], [0.47, 1.24, 3.52], [2.99, 7.44, 1.04], [2.38, 2.5, 1.93]], "Y": [[6.66, 6.45, 4.25], [10.56, 9.48, 8.53], [5.18, 8.67, 9.81], [5.46, 1.57, 0.63], [2.08, 4.59, 7.52], [5.56, 5.29, 9.38], [4.94, 3.07, 3.44], [2.4, 5.37, 3.87], [7.82, 0.48, 5.97]]}}, "density": {"method": "The volume that VASP's r²SCAN+rVV10 gave after the learned potential's quench.", "known_error": "It was 4% from the measured density (root mean square) in 45 oxide glasses and dense films.", "g_per_cm3": 3.57}, "thermal_conductivity": {"method": "Calculated by the harmonic theory of Allen and Feldman, in r²SCAN+rVV10 without spin, by our plane-wave PAW DFT code. That relaxed the cell's atoms again at its volume, to 0.003 eV/Å, and found its force constants by perturbation theory, at 500 eV and Γ. They were interpolated to 4×4×4 wavevectors, with the long-ranged forces of the Born charges. A mode's diffusivity sums its couplings to the others by the heat flux, and we gave that sum's delta function a Gaussian's standard deviation of 1.6 meV, which is four spacings of the lower half of the modes. The modes have Bose–Einstein statistics, and the structure is frozen at every temperature. Anharmonicity, the long free paths of sound waves, any electrons' heat and a film's interfaces are left out.", "known_error": "It usually reads low, and it failed its check on films. For about 55 bulk oxide glasses at room temperature, it gave a median 0.8 of the measured value, and 0.65 to 1.1 for eight in ten. About a quarter of those were measured as diffusivities, which we multiplied by our own heat capacities. For 19 oxide and nitride films the median was 0.8 too, but that range was 0.5 to 1.6, and it predicted the changes between one laboratory's films no better than assuming none. In–Zn and In–Ga–Zn oxides read 0.45 to 0.75, and no oxide of Hf or Zr could be checked. Other temperatures are nearly unchecked, and the cold values can be much lower still, as Si₃N₄'s was at 100 K.", "at_300_k_w_per_m_k": 1.01, "along_x_y_and_z_at_300_k_w_per_m_k": [1.02, 1.0, 1.02], "by_temperature_w_per_m_k": {"100 K": 0.4, "150 K": 0.624, "200 K": 0.794, "250 K": 0.92, "300 K": 1.01, "400 K": 1.14, "500 K": 1.22, "600 K": 1.26}}, "dielectric_response": {"method": "Perturbation theory in r²SCAN+rVV10 by our DFT code, on a shifted 2×2×2 mesh, with the ions' part from the harmonic modes at Γ. One soft mode can dominate that part in a cell.", "known_error": "These weren't themselves checked against measurements. In 356 oxide cells both constants were a median 2% above those of a method in VASP, whose static constant erred by about 25% against measured oxides. That one was 1.6 to 1.8 times too high for five of nine films with much La or Zr, and only 0.4 to 0.6 of the four highest measured constants, those of Nb₂O₅, SrTa₂O₆, LaLuO₃ and a bismuth borate.", "electronic_dielectric_constant": 4.04, "static_dielectric_constant": 11.8, "mean_born_charges_e": {"Al": 2.85, "N": -2.52, "O": -2.12, "Si": 3.24, "Y": 3.67}}, "run_times": ["r²SCAN+rVV10 relaxation, perturbation theory with a field and Allen–Feldman sums in our DFT code (102 atoms): 435 s on 16 vCPUs (AMD EPYC)."]}